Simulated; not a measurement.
{"property": "capture of carriers at a defect's level", "host": "α-quartz SiO₂", "formula": "SiO2", "space_group": "P3_221", "defect": "Os on a site of Si", "symbol": "Os_Si", "level": "(-1/-2)", "method": "Every value is calculated by DFT, and not measured, in our plane-wave PAW DFT code. Each is under its method's name: the screened hybrid HSE06; DD-r²SCAN, which is r²SCAN with a share of 1/ε∞ = 0.417 of unscreened exact exchange; the middle-range hybrid HISS; or plain r²SCAN, whose gap is too narrow. The cell has 144 sites, on r²SCAN's lattice, with one mean-value k-point and smooth cutoffs centred on 510 eV (HSE06 and HISS) and 540 eV (DD-r²SCAN and r²SCAN). Each charge's start came from a search of many sites, shapes and spins in r²SCAN and HSE06. HSE06 relaxed those starts. To find two states that a downhill path joins, one charge's structure is then given the other charge and relaxed. Each method relaxed both states at those spins, and followed each along the line through the minima, with closed shells kept unpolarised. Lower electronic states were searched for at both minima's structures, and not at the other points. The points take a looser SCF tolerance than the default, which moved a test's energy by under 0.2 meV. Where the carrier leaves its orbital on the defect, the difference of the two curves is extended as a straight line. Levels have Kumagai and Oba's correction (Phys. Rev. B 89, 195205), and count from that method's own band edges. The ions beyond the cell are added, as a second vibration that a point charge displaces, to the relaxation energies, Huang–Rhys factors, light, barriers and cross-sections. Cross-sections follow Alkauskas, Yan and Van de Walle (Phys. Rev. B 90, 075202), on each method's anharmonic curves. All take HSE06's electron–phonon coupling with the bands within 26 meV of the edge, uncorrected for the cell's charge, and a point charge's Sommerfeld factor at HSE06's harmonic mean mass. That analysis is by our own code. There is no spin–orbit coupling, dispersion term, vibrational entropy or narrowing of the gap by vibrations.", "lab_check": {"result": "This kind missed most of the marks that were set before it was compared with measurements. Only its levels passed. The figures are HSE06's, mostly for Si, Ge and GaN, and no gate oxide or silicon nitride was checked.", "levels": "Passed in HSE06 and DD-r²SCAN, and missed in the other two. 55 of 57 were found, and missed by 0.13 eV on average (10% of the gap), and by up to 0.67. DD-r²SCAN's missed by 0.13, HISS's by 0.18 and r²SCAN's by 0.28. Differences within a host missed by 0.14 eV, which is 90% of their mean size, though those over 0.2 eV had the right sign in 93% of pairs. The only three in oxides (Ga₂O₃ and ZnO) were all about 0.4 eV too shallow (34 to 71% of their depth). HSE06's gaps of GaN and AlN are 8% too narrow, and the other hybrids' 5 to 16% too wide. Oxides' gaps may be further off.", "relaxation_energies": "Missed. 20 were too large by 0.17 eV on average (53% of the measured mean), as an offset and not a factor, and the other hybrids' were larger still. In GaN about 0.07 eV of that comes from how the measured ones are defined. Changes within a host were good to 28%, and those over 0.1 eV had the right sign in 96% of pairs. Ten phonon energies were 37% too low, largely as they leave out the ions beyond the cell.", "light": "Missed. All 16 energies were too low, by 0.45 eV on average (17%; DD-r²SCAN's missed by 12% and HISS's by 11%) and by up to 1.3 in ZnO, though changes over 0.2 eV within a host all had the right sign. Ten widths in GaN were within 11% on average, but their order was unreliable.", "cross_sections": "Missed badly. 30 of 44 got a value. The 16 that release under three times their relaxation energy were off by a median factor of 10, and by up to 10⁵. The other 14 were off by a median factor of about 6,000, and by up to 10¹⁰ or more, nearly all too low, as were all 7 at attractive centres.", "barriers": "Missed. The cross-sections' own had a value for only 11, which missed by 0.02 eV on average, or as much as their size. Of the 16 classical barriers on the curves, 8 were under 0.1 eV, and the rest were 0.12 to 2.3 eV. So a high barrier or a small cross-section here doesn't show that the real capture is slow."}, "known_error": "A random sample, of 69 levels of 25 defects, was repeated in HSE06 in a cell about twice as large, at one k-point. In gaps over 2 eV the levels moved by 0.3% of the gap on average, the relaxation energies by 1.5% of their mean and the barriers by 5% of theirs. In narrower gaps those were 1.3%, 7% and 27%, the last mostly in a few cases. Cross-sections typically moved under twofold, but at worst by over 10⁵ (in Ge). By the later, fuller set of those repeats, about one in nine distances between the minima, and one in seven Huang–Rhys factors, moved by 10% or more. Searching 26 crossings in all coordinates changed their barriers by about 20% of their mean, and lowered 5 by over 0.1 eV. In a small cell, VASP's HSE06 repeated 172 sums of the two relaxation energies to 0.3% of their mean in the wider gaps, and to 0.5% in the narrower. In one more it ended in another electronic state, and was 55% higher. A barrier that rests on an extended curve is rough. Searching 47 defects again, with three times the random moves, found a state that was over 0.1 eV lower at 5 of their 154 stable charges (3%), all in oxides.", "definitions": "Q is the mass-weighted distance along the straight line from the higher charge's minimum (x = 0) to the lower's (x = 1). A charge's relaxation energy is its energy at the other's structure above its own minimum. Its phonon energy is from the cell's curvature along Q about that minimum, and its Huang–Rhys factor counts the phonons in its relaxation. A barrier on the curves is the least classical energy at which the two states meet, with the carrier at its band's edge. Tunnelling or a crossing off the line can make a real activation energy far lower, and a repulsive centre's field adds to it. Marcus's is (released − λ)²/4λ, for the mean relaxation energy λ, where the two are within twofold. A capture is inverted if it releases more than the final charge's relaxation energy. Light's energies are vertical ones, between the level and that band's edge. They're given where they lie in the gap and both charges keep the carrier on the defect, and don't show that it glows. A width is at half height, for a Gaussian. It takes one vibration along the line for all those in the cell, and so is narrower than they would give wherever soft and stiff ones both take part. A cross-section is for direct capture by many phonons alone, into one final structure, and is the coefficient over √(3kT/m), with the density-of-states mass. It leaves out capture through excited or hydrogen-like states, other vibrations, Auger capture and light, so a real one can be far larger. The carrier is taken to be in its band, though many oxides trap holes by themselves. A host's atom between the sites, with an empty site beside it, has sometimes just swung aside by about 1 Å, with its bonds whole. A small v is a vacancy.", "notes_with_values_in_HSE06_unless_they_name_another_method": ["Some of these results are doubtful; see the notes after them."], "band_gap_eV": {"HSE06": 7.82, "DD-r²SCAN": 10.58, "HISS": 8.97, "r²SCAN": 6.61}, "level_above_valence_band_eV": {"HSE06": 7.38, "DD-r²SCAN": 9.27, "HISS": 8.2, "r²SCAN": 6.5}, "distance_between_the_minima_u½Å": {"HSE06": 3.44, "DD-r²SCAN": 2.08, "HISS": 2.3, "r²SCAN": 4.24}, "longest_move_of_an_atom_Å": {"HSE06": 0.3, "DD-r²SCAN": 0.18, "HISS": 0.17, "r²SCAN": 0.38}, "part_of_each_relaxation_energy_from_ions_beyond_the_cell_eV": 0.33, "states": [{"charge": -1, "net_spin_μB": 3, "structure_in_HSE06": "One Os lies on a 4-fold site of Si, with 4 O at 1.94 to 1.95 Å.", "relaxation_energy_eV": {"HSE06": 1.25, "DD-r²SCAN": 1.12, "HISS": 1.14, "r²SCAN": 1.36}, "phonon_energy_meV": {"HSE06": 25, "DD-r²SCAN": 40, "HISS": 36, "r²SCAN": 22}, "Huang_Rhys_factor": {"HSE06": 39.0, "DD-r²SCAN": 23.0, "HISS": 25.0, "r²SCAN": 49.0}}, {"charge": -2, "net_spin_μB": 2, "structure_in_HSE06": "One O lies between the sites, with 1 Si at 1.59 Å and 1 Os at 2.03 Å. One Os lies on a 4-fold site of Si, with 4 O at 1.97 to 2.03 Å. A 2-fold site of O is empty, 1.23 Å from the O and 1.59 Å from the Os. Those two atoms are 2.03 Å apart.", "relaxation_energy_eV": {"HSE06": 1.07, "DD-r²SCAN": 1.05, "HISS": 1.05, "r²SCAN": 1.08}, "phonon_energy_meV": {"HSE06": 25, "DD-r²SCAN": 38, "HISS": 35, "r²SCAN": 21}, "Huang_Rhys_factor": {"HSE06": 33.0, "DD-r²SCAN": 22.0, "HISS": 23.0, "r²SCAN": 38.0}}], "electron_capture": {"reaction": "Os_Si(-1) + e⁻ → Os_Si(-2)", "centre": "repulsive", "energy_released_eV": {"HSE06": 0.44, "DD-r²SCAN": 1.31, "HISS": 0.77, "r²SCAN": 0.11}, "barrier_on_the_curves_eV": {"DD-r²SCAN": 0.02, "HISS": 0.02}, "Marcus's_barrier_eV": {"HSE06": 0.11, "DD-r²SCAN": 0.01, "HISS": 0.02, "r²SCAN": 0.25}, "emitted_light_eV": {"DD-r²SCAN": 0.26}, "absorbed_light_that_frees_the_carrier_eV": {"HSE06": 1.69, "DD-r²SCAN": 2.44, "HISS": 1.91, "r²SCAN": 1.47}, "doubts_on_the_cross_section": "With the coupling at Os_Si(-1) instead, HSE06 gives 6.7e-23 cm². A point charge overstates the repulsion of so heavy or weakly screened a carrier.", "direct_multiphonon_cross_section_at_300_K_cm²": {"HSE06": 1.8e-21, "DD-r²SCAN": 1.8e-20, "HISS": 1.7e-20, "r²SCAN": 5.7e-24}, "its_range_among_the_hybrids_in_decades": 1.0, "in_HSE06": {"coupling_eV_per_u½Å": 0.011, "coupling_taken_at": "Os_Si(-2)", "Sommerfeld_factor_at_300_K": 3.5e-05, "coefficient_at_300_K_cm³_per_s": 3e-14, "cross_section_cm²": {"150 K": 2.5e-23, "450 K": 1.4e-20}, "its_activation_energy_near_300_K_eV": 0.14}}, "hole_capture": {"reaction": "Os_Si(-2) + h⁺ → Os_Si(-1)", "centre": "attractive", "energy_released_eV": {"HSE06": 7.38, "DD-r²SCAN": 9.27, "HISS": 8.2, "r²SCAN": 6.5}, "barrier_rests_on_an_extended_curve_in": "HSE06 and r²SCAN", "barrier_on_the_curves_eV": {"HSE06": "over 2.5", "DD-r²SCAN": "over 2.5", "HISS": "over 2.5", "r²SCAN": "over 2.5"}, "Marcus's_barrier_eV": {"HSE06": "over 2.5", "DD-r²SCAN": "over 2.5", "HISS": "over 2.5", "r²SCAN": "over 2.5"}, "emitted_light_eV": {"HSE06": 6.13, "DD-r²SCAN": 8.14, "HISS": 7.06, "r²SCAN": 5.14}, "its_width_at_0_K_eV": {"HSE06": 0.6, "DD-r²SCAN": 0.63, "HISS": 0.62, "r²SCAN": 0.6}, "absorbed_light_that_frees_the_carrier_eV": {"DD-r²SCAN": 10.32}, "doubts_on_the_cross_section": "In HSE06 the capture releases over three times its relaxation energy, where one vibration gives far too little, and other routes usually take over. An attractive centre often captures much faster through its hydrogen-like states.", "direct_multiphonon_cross_section_at_300_K_cm²": {"HSE06": "under 1e-24", "DD-r²SCAN": "under 1e-24", "HISS": "under 1e-24", "r²SCAN": "under 1e-24"}, "in_HSE06": {"coupling_eV_per_u½Å": 0.008, "coupling_taken_at": "Os_Si(-1)", "Sommerfeld_factor_at_300_K": 130.0}}, "agreement_between_methods": {"the_level_lies": {"in the gap's upper half": "HSE06, DD-r²SCAN, HISS and r²SCAN"}, "the_lower_barrier_on_the_curves_is": {"the electron's": "HSE06, DD-r²SCAN, HISS and r²SCAN"}, "the_electron's_capture_is": {"not inverted": "HSE06, HISS and r²SCAN", "inverted": "DD-r²SCAN"}, "the_hole's_capture_is": {"inverted": "HSE06, DD-r²SCAN, HISS and r²SCAN"}, "range_of_λ_among_the_hybrids_as_percent_of_its_mean": 6}, "atoms_in_HSE06": {"orbital_that_takes_the_carrier": "By Löwdin's projections at x = 0.5 and one k-point, which can make like atoms differ, it has 80% on Os1 (mostly d) and 7% on O1 (mostly p), and 0% on the half of the atoms that is furthest from the defect.", "bonds_and_near_distances_that_change_most_Å_from_-1_to_-2": ["O1–Os1 1.935 → 2.028", "O3–Os1 1.945 → 2.028", "O2–Os1 1.935 → 1.993", "Si1–O6 1.618 → 1.653", "O4–Os1 1.945 → 1.973", "Si1–O5 1.620 → 1.643"], "columns": "atom | place at x = 0, in Å from the defect's middle | move to x = 1, in Å | moments at x = 0 and 1, in μB | Bader charges likewise", "nearest_atoms": ["Os1 | 0.00 0.00 0.00 | -0.06 -0.02 -0.08 | 2.27 1.63 | 1.62 1.13", "O1 | 0.12 1.43 -1.30 | 0.22 -0.05 -0.20 | 0.16 0.05 | -1.43 -1.49", "O2 | 1.24 0.83 1.23 | 0.01 0.07 -0.13 | 0.16 0.09 | -1.43 -1.48", "O3 | -0.94 -0.96 1.40 | 0.04 -0.08 0.05 | 0.15 0.06 | -1.43 -1.50", "O4 | -0.41 -1.35 -1.34 | -0.17 -0.08 -0.02 | 0.15 0.11 | -1.43 -1.48", "Si1 | -1.25 1.98 -1.92 | 0.12 -0.11 0.07 | 0.02 0.01 | 3.33 3.30", "O5 | -2.10 3.00 -0.99 | 0.14 -0.12 0.13 | 0.00 0.00 | -1.68 -1.69", "O6 | -0.81 2.76 -3.27 | -0.09 0.02 0.06 | 0.00 0.00 | -1.68 -1.68"]}, "curves_in_HSE06": {"columns": "x | Q in u½Å | the cell's energy in eV above its own minimum, of Os_Si(-1) | of Os_Si(-2). Brackets mark a point that the curve leaves out, as one charge's electrons are changing their state there or before it, and a dash one that wasn't obtained.", "points": ["-1.68 | -5.80 | 2.592 | –", "-1.23 | -4.25 | 1.398 | –", "-0.81 | -2.78 | 0.601 | (2.176)", "-0.39 | -1.35 | 0.140 | 1.333", "0.00 | 0.00 | 0.000 | 0.736", "0.25 | 0.86 | 0.057 | 0.442", "0.50 | 1.72 | 0.229 | 0.204", "0.75 | 2.58 | 0.515 | 0.052", "1.00 | 3.44 | 0.918 | 0.000", "1.41 | 4.85 | 1.836 | 0.151", "1.81 | 6.23 | 3.058 | 0.616", "2.20 | 7.59 | 4.582 | 1.416", "2.60 | 8.97 | (6.465) | 2.615"]}, "host_crystal": {"primitive_cell_Å": ["4.9192 0.0000 0.0000", "-2.4596 4.2602 0.0000", "0.0000 0.0000 5.4160"], "supercell_matrix": [[-2, 1, 0], [-2, -3, 0], [2, 1, 2]], "nearest_image_Å": 13, "means_over_directions_in_r²SCAN": {"optical_permittivity": 2.4, "static_permittivity": 4.5, "mean_longitudinal_optical_phonon_meV": 124}, "masses_of_one_band_and_valley_in_HSE06": {"electron": {"density_of_states": 0.49, "harmonic_mean": 0.49}, "hole": {"density_of_states": 4.2, "harmonic_mean": 3.0}}}, "notes_on_the_results": {"notes_with_values_in_HSE06_unless_they_name_another_method": ["This Os_Si(-2) lies 0.15 eV above the lowest that was found at that charge, and so is metastable. The level between the two charges' lowest states is at 7.22 eV from the valence band's edge.", "In r²SCAN the carrier changes its orbital on the defect between the minima. The curves keep to one orbital, so barriers beyond that change are less sure.", "A level that involves a strongly relaxed state can depend on the cell. "]}, "run_times": ["HSE06 relaxation and search for lower electronic states in our DFT code, 4 runs (144 atoms): 18 to 53 s each on one H200.", "HSE06 in our DFT code: both charges' relaxations, the points of both curves, and the searches for lower electronic states (144 atoms): 230 s on one H200.", "HSE06 relaxation of the perfect supercell, and band edges in the primitive cell, in our DFT code (144 atoms): 15 s on one H200.", "HSE06 electron–phonon couplings with the band edges in our DFT code (144 atoms): 145 s on one H200.", "DD-r²SCAN in our DFT code: both charges' relaxations, the points of both curves, and the searches for lower electronic states (144 atoms): 344 s on one H200.", "DD-r²SCAN relaxation of the perfect supercell, and band edges in the primitive cell, in our DFT code (144 atoms): 14 s on one H200.", "HISS in our DFT code: both charges' relaxations, the points of both curves, and the searches for lower electronic states (144 atoms): 255 s on one H200.", "HISS relaxation of the perfect supercell, and band edges in the primitive cell, in our DFT code (144 atoms): 24 s on one H200.", "r²SCAN in our DFT code: both charges' relaxations, the points of both curves, and the searches for lower electronic states (144 atoms): 656 s on 32 vCPUs (AMD EPYC).", "r²SCAN relaxation of the perfect supercell, and band edges in the primitive cell, in our DFT code (144 atoms): 10 s on 32 vCPUs (AMD EPYC)."]}